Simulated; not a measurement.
{"formula": "Ca2CoSi", "space_group": "R3m", "property": "a calculation that gave no result", "of": {"calculation": "the spins' linear response", "settings": {"transition": "Néel", "functional": "r2SCAN"}}, "method": {"name": "the spins' linear response, for the crystal as relaxed in r²SCAN+rVV10", "program": "dft"}, "notes": ["The remaining notes are on the crystal's structure and ground state.", "r²SCAN puts the magnetic metals Cr, Fe and Co too low in energy beside many of their compounds, so one that has been made can seem unstable, most of all where that element is among its competing phases."], "caution": "The crystal's structure or ground state is in some doubt; see the notes after the results.", "structure": {"cell": {"a": 3.949, "c": 22.751}, "sites": [["Ca", "3a", 0, 0, 0], ["Ca", "3a", 0, 0, 0.1737], ["Co", "3a", 0, 0, 0.4203], ["Si", "3a", 0, 0, 0.7536]], "relaxed_in": "r²SCAN+rVV10", "starting_structure": "a calculated one from the Alexandria database"}, "ground_state": {"method": "r²SCAN+rVV10", "program": "dft", "energy_above_hull_meV_per_atom": 159, "magnetic_order": "antiferromagnetic"}, "notes_on_the_results": {"notes": ["The calculation in r²SCAN gave no ordering temperature. The response couldn't be completed, as happens where a moment dies on the finer mesh or the state is unstable, so there are no values.", "The remaining notes are on the crystal's structure and ground state.", "Only some starts reach its moments, and DFT often gives such a metal moments that the real one lacks, so this one's may not be real.", "In its magnetic order, a distortion strains the crystal by up to 0.3%, which is averaged out in the structure that is given."]}, "run_times": {"this_calculation": ["r²SCAN single point (8 atoms, 72 k-points, spin-polarised, light settings): 19 s on 4 vCPUs (Intel Xeon).", "r²SCAN single point with exchange couplings, stopped by an error (8 atoms, 540 k-points, spin-polarised): 1.9 min on 16 vCPUs (AMD EPYC).", "Together these used 32 vCPU-minutes."]}}